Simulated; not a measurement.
{"material": "TiPt₈ on InP(110)", "family": "metallic compounds on III–V and II–VI semiconductors", "design": {"semiconductor": "InP", "face": "(110)", "contact": "TiPt8"}, "name": "TiPt₈ on InP(110)", "semiconductor": "InP", "semiconductor_face": "(110)", "contact": "TiPt8", "contact_structure": "relaxed from COD 1522696", "contact_space_group": "I4/mmm", "spin": "none, so any magnetic order is left out", "terminating_element": null, "segregated_element": null, "method": "Periodic cells of alternating semiconductor and contact, each with two interfaces and its own orientation of the contact, which takes the strain. The learned potential PET-MAD chose each cell's endings and arrangement. Our DFT code then relaxed all but the semiconductor's middle in r²SCAN (PAW, 480 eV). A barrier joins r²SCAN's Fermi level to the bulk's HSE06 band edges through the electrostatic potential in that middle, with spin–orbit coupling in the valence edge. It and the interface energy are means of the cell's two interfaces. The interface energy is against the bulk semiconductor and the strained contact, whose strain energy is the learned potential's, at the chemical potentials given, which are in the middle of any range that is left free, and against the pure element for any added atoms. That with no reservoir has each cell at the potentials that favour it least, of those that the two crystals allow. A relaxation has settled once its forces are under 0.12 eV/Å and the next step promises under 0.03 eV, or once they are under 0.35 eV/Å and two steps have gained under 0.03 eV.", "check_against_measurements": {"summary": "This method failed its comparison with measurements on such contacts. Against 47 published barriers of cleanly laid contacts on III–V crystals, nearly all pure metals and two on an antimony-covered face, it was 0.30 eV off (root mean square), and 0.19 eV too low on average. The difference between two contacts on one crystal was 0.22 eV off, which is worse than the 0.17 eV of predicting none, though the difference between two semiconductors under one metal did beat that. These compounds, the ordered alloys and interface energies are unchecked. So these values are this method's, and aren't known to be a real contact's.", "properties": {}}, "notes": ["every interface is clean and at 0 K; the search lets the outer 3 to 4 Å of each crystal mix, which for a reactive metal can take up most or all of the contact, as that may be only 11 Å thick", "the search is short and can miss the lowest arrangement, and the barriers have no image lowering or band bending", "the k-mesh is shifted to leave out the zone's centre, so states at a band's very edge aren't sampled; a negative barrier means that the Fermi level lies in the band, and its size is rough", "VASP supplied the band edges' small steps from the k-mesh to the true extrema, and the spin–orbit shift"], "caution": "Some of these results are doubtful; see the notes after them.", "electron_barrier_eV": 0.27, "hole_barrier_eV": 1.06, "hse06_band_gap_eV": 1.34, "interface_energy_J_per_m2": 0.14, "interface_energy_with_no_reservoir_J_per_m2": 0.44, "values_are": "means over the cells", "cells_without_a_result": 0, "barrier_standard_error_eV": 0.14, "barrier_standard_error_is": "from the 0.14 eV by which such a contact's cells usually scatter", "chemical_potentials_against_the_elements_eV": {"In": -0.38, "P": -0.38, "Ti": -2.2, "Pt": -0.28}, "cells": [{"contact_face": "(100)", "contact_strains_percent": [0.7, -0.1], "area_angstrom2": 98.6, "formula": "In52P53Pt84Ti9", "electron_barrier_eV": 0.27, "hole_barrier_eV": 1.06, "interface_energy_J_per_m2": 0.14, "rough_electron_barriers_at_the_semiconductors_upper_and_lower_faces_from_the_field_in_its_middle_eV": [0.39, 0.15], "k_mesh": [4, 2, 1], "largest_force_eV_per_angstrom": 0.084, "relaxation_settled": true, "thickest_mixed_layer_angstrom": 3.6, "contact_atoms": 93, "contact_atoms_over_3.6_angstrom_from_the_semiconductors": 44, "structure_from_the_learned_potential": {"lattice_angstrom": [[8.349, 0.0, 0.0], [0.0, 11.807, 0.0], [-3.348, -1.243, 41.009]], "species": ["Ti", "Ti", "Pt", "Ti", "Pt", "Pt", "Pt", "Pt", "Pt", "Pt", "Pt", "Pt", "Pt", "Pt", "Pt", "Pt", "Pt", "Pt", "P", "P", "Pt", "In", "P", "In", "Pt", "Pt", "P", "In", "Pt", "Pt", "Pt", "In", "P", "In", "P", "P", "In", "In", "In", "P", "In", "In", "P", "P", "In", "P", "P", "In", "P", "P", "P", "In", "In", "In", "In", "P", "In", "In", "In", "In", "P", "P", "P", "P", "In", "In", "In", "In", "P", "P", "P", "P", "In", "In", "In", "In", "P", "P", "P", "P", "In", "In", "In", "In", "P", "P", "P", "P", "In", "In", "In", "In", "P", "P", "P", "P", "In", "In", "In", "In", "P", "P", "P", "P", "P", "In", "In", "In", "P", "P", "In", "P", "P", "In", "In", "P", "P", "In", "P", "In", "Pt", "Pt", "Pt", "Pt", "Pt", "Pt", "Pt", "P", "In", "P", "In", "Pt", "Pt", "P", "Pt", "In", "P", "Pt", "Pt", "In", "Pt", "Pt", "Pt", "P", "Pt", "Pt", "Pt", "Pt", "Ti", "Pt", "Pt", "Ti", "Ti", "Pt", "Pt", "Pt", "Pt", "Pt", "Pt", "Pt", "Pt", "Pt", "Pt", "Pt", "Pt", "Pt", "Pt", "Pt", "Pt", "Pt", "Pt", "Ti", "Ti", "Ti", "Pt", "Pt", "Pt", "Pt", "Pt", "Pt", "Pt", "Pt", "Pt", "Pt", "Pt", "Pt", "Pt", "Pt", "Pt", "Pt", "Pt", "Pt", "Pt", "Pt", "Pt", "Pt", "Pt", "Pt"], "cartesian_positions_angstrom": [[7.752, 8.759, -17.356], [7.793, 4.898, -17.294], [4.973, 8.761, -17.316], [7.713, 0.936, -17.269], [5.05, 4.826, -17.343], [4.964, 0.92, -17.3], [2.1, 8.761, -17.274], [2.161, 4.92, -17.243], [2.061, 0.996, -17.142], [0.697, 10.567, -15.835], [3.425, 10.824, -15.8], [0.73, 6.874, -15.803], [6.388, 2.882, -15.836], [3.544, 2.919, -15.691], [0.765, 3.134, -15.698], [6.335, 6.834, -15.853], [6.303, 10.46, -15.653], [3.44, 6.92, -15.601], [4.51, 4.943, -15.138], [4.538, 8.991, -14.996], [7.878, 0.878, -14.591], [5.096, 0.817, -14.544], [0.18, 5.084, -14.503], [7.747, 8.615, -14.138], [2.501, 0.868, -13.884], [6.308, 5.222, -13.627], [0.879, 10.982, -13.55], [2.3, 3.522, -13.348], [2.844, 9.764, -13.262], [1.804, 6.18, -13.101], [4.708, 7.605, -13.047], [6.922, 2.806, -13.016], [2.646, 7.952, -11.897], [4.199, 5.24, -11.849], [6.641, 7.999, -11.827], [1.859, 1.594, -11.53], [3.806, 11.68, -11.514], [8.031, 5.847, -11.54], [8.21, 11.764, -11.271], [6.023, 1.258, -11.239], [2.241, 8.744, -9.444], [6.326, 8.952, -9.448], [4.162, 4.469, -9.42], [8.24, 4.422, -9.424], [2.057, 3.037, -9.395], [4.207, 10.353, -9.358], [0.151, 10.248, -9.284], [6.164, 2.901, -9.286], [6.254, 7.412, -7.373], [2.103, 1.514, -7.333], [2.072, 7.341, -7.325], [8.309, 5.896, -7.316], [4.182, 5.923, -7.297], [4.171, 11.817, -7.28], [0.056, 11.81, -7.268], [6.285, 1.431, -7.241], [2.087, 2.952, -5.218], [2.087, 8.855, -5.218], [6.262, 2.952, -5.218], [6.262, 8.855, -5.218], [0.0, 10.331, -5.218], [0.0, 4.428, -5.218], [4.174, 10.331, -5.218], [4.174, 4.428, -5.218], [4.174, 5.904, -3.131], [4.174, 0.0, -3.131], [0.0, 5.904, -3.131], [0.0, 0.0, -3.131], [2.087, 1.476, -3.131], [2.087, 7.38, -3.131], [6.262, 1.476, -3.131], [6.262, 7.38, -3.131], [6.262, 8.855, -1.044], [6.262, 2.952, -1.044], [2.087, 8.855, -1.044], [2.087, 2.952, -1.044], [4.174, 4.428, -1.044], [4.174, 10.331, -1.044], [0.0, 4.428, -1.044], [0.0, 10.331, -1.044], [0.0, 0.0, 1.044], [0.0, 5.904, 1.044], [4.174, 0.0, 1.044], [4.174, 5.904, 1.044], [6.262, 7.38, 1.044], [6.262, 1.476, 1.044], [2.087, 7.38, 1.044], [2.087, 1.476, 1.044], [2.087, 2.952, 3.131], [2.087, 8.855, 3.131], [6.262, 2.952, 3.131], [6.262, 8.855, 3.131], [0.0, 10.331, 3.131], [0.0, 4.428, 3.131], [4.174, 10.331, 3.131], [4.174, 4.428, 3.131], [4.174, 5.904, 5.218], [4.174, 0.0, 5.218], [0.0, 5.904, 5.218], [0.0, 0.0, 5.218], [2.087, 1.476, 5.218], [2.087, 7.38, 5.218], [6.262, 1.476, 5.218], [6.262, 7.38, 5.218], [8.282, 10.165, 7.122], [2.062, 3.086, 7.237], [6.359, 2.933, 7.291], [2.103, 8.834, 7.293], [4.238, 4.418, 7.312], [4.157, 10.387, 7.331], [6.154, 8.8, 7.329], [8.336, 4.557, 7.438], [1.88, 1.488, 9.173], [4.209, 0.342, 9.21], [0.285, 11.382, 9.249], [6.086, 7.474, 9.537], [6.299, 1.872, 9.66], [4.643, 5.316, 9.701], [1.935, 8.088, 9.766], [8.274, 5.145, 10.061], [8.039, 8.076, 10.648], [4.202, 8.435, 10.654], [6.518, 11.616, 10.883], [2.285, 6.223, 11.134], [1.716, 9.98, 11.162], [6.245, 3.567, 11.286], [2.549, 1.408, 11.341], [6.21, 9.367, 11.536], [3.532, 3.815, 11.917], [0.116, 11.228, 12.232], [4.017, 11.047, 12.158], [8.151, 1.701, 12.305], [0.723, 4.333, 12.634], [3.694, 7.501, 12.783], [4.694, 1.65, 13.177], [0.229, 7.032, 13.151], [6.889, 4.578, 13.285], [5.697, 6.531, 13.447], [5.84, 9.47, 13.898], [1.972, 1.651, 13.914], [0.212, 9.736, 13.933], [2.933, 5.58, 13.93], [2.982, 9.375, 13.981], [6.725, 1.565, 14.167], [7.095, 3.565, 15.323], [7.124, 11.527, 15.422], [1.602, 7.562, 15.455], [1.599, 3.743, 15.431], [4.392, 11.504, 15.354], [1.716, 11.398, 15.499], [7.154, 7.596, 15.48], [4.325, 3.602, 15.381], [4.39, 7.588, 15.471], [3.081, 5.617, 16.679], [3.079, 9.493, 16.764], [3.044, 1.67, 16.619], [5.748, 5.56, 16.639], [5.73, 9.564, 16.694], [5.714, 1.642, 16.714], [0.167, 5.615, 16.787], [0.203, 9.521, 16.848], [0.251, 1.646, 16.791], [4.417, 7.54, 18.151], [4.388, 11.515, 18.119], [4.392, 3.612, 18.08], [7.198, 7.562, 18.241], [7.216, 11.497, 18.252], [7.205, 3.611, 18.189], [1.574, 7.547, 18.236], [1.574, 11.492, 18.239], [1.564, 3.629, 18.176], [0.212, 9.529, 19.592], [0.213, 1.656, 19.549], [0.209, 5.582, 19.553], [2.971, 9.529, 19.584], [2.974, 1.657, 19.56], [2.969, 5.574, 19.549], [5.81, 9.539, 19.583], [5.813, 1.654, 19.586], [5.823, 5.576, 19.565], [7.21, 7.574, 20.926], [7.198, 11.501, 20.96], [7.221, 3.608, 20.91], [1.565, 7.562, 20.921], [1.562, 11.498, 20.919], [1.571, 3.606, 20.884], [4.39, 7.566, 21.012], [4.394, 11.49, 21.019], [4.402, 3.612, 20.998], [0.197, 9.543, 22.358], [0.192, 1.653, 22.345], [0.212, 5.578, 22.325], [3.047, 9.529, 22.472], [3.063, 1.632, 22.406], [3.041, 5.574, 22.379], [5.74, 9.545, 22.458], [5.743, 1.672, 22.473], [5.749, 5.575, 22.403]]}, "structure_relaxed_in_r2scan": {"lattice_angstrom": [[8.349, 0.0, 0.0], [0.0, 11.807, 0.0], [-3.333, -1.179, 41.0]], "species": ["Ti", "Ti", "Pt", "Ti", "Pt", "Pt", "Pt", "Pt", "Pt", "Pt", "Pt", "Pt", "Pt", "Pt", "Pt", "Pt", "Pt", "Pt", "P", "P", "Pt", "In", "P", "In", "Pt", "Pt", "P", "In", "Pt", "Pt", "Pt", "In", "P", "In", "P", "P", "In", "In", "In", "P", "In", "In", "P", "P", "In", "P", "P", "In", "P", "P", "P", "In", "In", "In", "In", "P", "In", "In", "In", "In", "P", "P", "P", "P", "In", "In", "In", "In", "P", "P", "P", "P", "In", "In", "In", "In", "P", "P", "P", "P", "In", "In", "In", "In", "P", "P", "P", "P", "In", "In", "In", "In", "P", "P", "P", "P", "In", "In", "In", "In", "P", "P", "P", "P", "P", "In", "In", "In", "P", "P", "In", "P", "P", "In", "In", "P", "P", "In", "P", "In", "Pt", "Pt", "Pt", "Pt", "Pt", "Pt", "Pt", "P", "In", "P", "In", "Pt", "Pt", "P", "Pt", "In", "P", "Pt", "Pt", "In", "Pt", "Pt", "Pt", "P", "Pt", "Pt", "Pt", "Pt", "Ti", "Pt", "Pt", "Ti", "Ti", "Pt", "Pt", "Pt", "Pt", "Pt", "Pt", "Pt", "Pt", "Pt", "Pt", "Pt", "Pt", "Pt", "Pt", "Pt", "Pt", "Pt", "Pt", "Ti", "Ti", "Ti", "Pt", "Pt", "Pt", "Pt", "Pt", "Pt", "Pt", "Pt", "Pt", "Pt", "Pt", "Pt", "Pt", "Pt", "Pt", "Pt", "Pt", "Pt", "Pt", "Pt", "Pt", "Pt", "Pt", "Pt"], "cartesian_positions_angstrom": [[7.72, 8.722, -17.38], [7.744, 4.839, -17.362], [4.95, 8.683, -17.311], [7.7, 0.878, -17.279], [5.002, 4.785, -17.369], [4.92, 0.861, -17.326], [2.082, 8.703, -17.256], [2.122, 4.889, -17.228], [2.02, 0.973, -17.053], [0.69, 10.511, -15.819], [3.392, 10.761, -15.786], [0.713, 6.825, -15.851], [6.366, 2.789, -15.913], [3.557, 2.945, -15.716], [0.733, 3.173, -15.642], [6.33, 6.731, -15.89], [6.279, 10.425, -15.7], [3.41, 6.891, -15.572], [4.551, 4.969, -15.137], [4.538, 8.958, -14.989], [7.848, 0.83, -14.626], [5.045, 0.759, -14.563], [0.171, 5.105, -14.48], [7.733, 8.576, -14.204], [2.422, 0.944, -13.98], [6.34, 5.285, -13.612], [0.913, 11.024, -13.567], [2.385, 3.55, -13.34], [2.792, 9.731, -13.244], [1.784, 6.172, -13.103], [4.682, 7.634, -13.04], [6.837, 2.806, -13.145], [2.61, 7.932, -11.853], [4.22, 5.272, -11.834], [6.638, 8.059, -11.864], [1.934, 1.561, -11.507], [3.807, 11.612, -11.544], [8.045, 5.925, -11.506], [8.248, 11.8, -11.284], [6.041, 1.26, -11.292], [2.231, 8.751, -9.426], [6.32, 8.966, -9.455], [4.187, 4.476, -9.409], [8.256, 4.433, -9.431], [2.084, 3.051, -9.409], [4.199, 10.355, -9.344], [0.144, 10.262, -9.304], [6.186, 2.894, -9.311], [6.26, 7.422, -7.372], [2.096, 1.526, -7.334], [2.075, 7.339, -7.31], [8.309, 5.894, -7.319], [4.194, 5.931, -7.294], [4.166, 11.836, -7.282], [0.056, 11.808, -7.285], [6.288, 1.436, -7.246], [2.087, 2.952, -5.218], [2.087, 8.855, -5.218], [6.262, 2.952, -5.218], [6.262, 8.855, -5.218], [0.0, 10.331, -5.218], [0.0, 4.428, -5.218], [4.174, 10.331, -5.218], [4.174, 4.428, -5.218], [4.174, 5.904, -3.131], [4.174, 0.0, -3.131], [0.0, 5.904, -3.131], [0.0, 0.0, -3.131], [2.087, 1.476, -3.131], [2.087, 7.38, -3.131], [6.262, 1.476, -3.131], [6.262, 7.38, -3.131], [6.262, 8.855, -1.044], [6.262, 2.952, -1.044], [2.087, 8.855, -1.044], [2.087, 2.952, -1.044], [4.174, 4.428, -1.044], [4.174, 10.331, -1.044], [0.0, 4.428, -1.044], [0.0, 10.331, -1.044], [0.0, 0.0, 1.044], [0.0, 5.904, 1.044], [4.174, 0.0, 1.044], [4.174, 5.904, 1.044], [6.262, 7.38, 1.044], [6.262, 1.476, 1.044], [2.087, 7.38, 1.044], [2.087, 1.476, 1.044], [2.087, 2.952, 3.131], [2.087, 8.855, 3.131], [6.262, 2.952, 3.131], [6.262, 8.855, 3.131], [0.0, 10.331, 3.131], [0.0, 4.428, 3.131], [4.174, 10.331, 3.131], [4.174, 4.428, 3.131], [4.174, 5.904, 5.218], [4.174, 0.0, 5.218], [0.0, 5.904, 5.218], [0.0, 0.0, 5.218], [2.087, 1.476, 5.218], [2.087, 7.38, 5.218], [6.262, 1.476, 5.218], [6.262, 7.38, 5.218], [8.298, 10.156, 7.114], [2.078, 3.102, 7.226], [6.359, 2.928, 7.306], [2.118, 8.823, 7.305], [4.253, 4.43, 7.319], [4.162, 10.381, 7.331], [6.166, 8.799, 7.346], [8.336, 4.561, 7.432], [1.896, 1.523, 9.179], [4.189, 0.289, 9.26], [0.307, 11.4, 9.228], [6.074, 7.499, 9.578], [6.321, 1.817, 9.67], [4.638, 5.335, 9.71], [1.973, 8.082, 9.763], [8.351, 5.179, 10.029], [8.057, 8.093, 10.638], [4.232, 8.385, 10.798], [6.534, 11.563, 10.887], [2.324, 6.214, 11.11], [1.682, 9.981, 11.133], [6.279, 3.534, 11.273], [2.592, 1.493, 11.348], [6.233, 9.341, 11.583], [3.638, 3.87, 12.002], [0.114, 11.2, 12.261], [3.951, 11.053, 12.218], [8.161, 1.659, 12.34], [0.784, 4.259, 12.515], [3.833, 7.45, 12.909], [4.689, 1.635, 13.227], [0.197, 6.984, 13.142], [7.016, 4.434, 13.262], [5.592, 6.14, 13.707], [5.803, 9.54, 13.913], [1.992, 1.658, 13.93], [0.172, 9.712, 13.95], [2.858, 5.623, 13.953], [2.981, 9.333, 14.017], [6.724, 1.564, 14.191], [7.114, 3.529, 15.344], [7.144, 11.559, 15.454], [1.545, 7.575, 15.457], [1.559, 3.731, 15.443], [4.376, 11.5, 15.392], [1.676, 11.39, 15.483], [7.109, 7.608, 15.445], [4.309, 3.65, 15.413], [4.381, 7.617, 15.547], [3.042, 5.63, 16.682], [3.056, 9.499, 16.779], [3.018, 1.668, 16.6], [5.746, 5.554, 16.626], [5.719, 9.592, 16.692], [5.696, 1.656, 16.726], [0.148, 5.62, 16.812], [0.176, 9.535, 16.875], [0.218, 1.64, 16.831], [4.406, 7.534, 18.147], [4.363, 11.54, 18.107], [4.363, 3.62, 18.061], [7.175, 7.57, 18.246], [7.192, 11.497, 18.298], [7.182, 3.616, 18.211], [1.544, 7.561, 18.236], [1.557, 11.497, 18.239], [1.537, 3.63, 18.186], [0.196, 9.538, 19.605], [0.19, 1.657, 19.57], [0.194, 5.597, 19.565], [2.954, 9.54, 19.571], [2.961, 1.663, 19.536], [2.944, 5.58, 19.53], [5.796, 9.546, 19.592], [5.8, 1.651, 19.613], [5.806, 5.584, 19.565], [7.202, 7.585, 20.934], [7.176, 11.504, 21.019], [7.201, 3.614, 20.922], [1.557, 7.568, 20.91], [1.538, 11.508, 20.901], [1.548, 3.602, 20.863], [4.379, 7.586, 20.999], [4.385, 11.491, 21.018], [4.388, 3.614, 20.977], [0.184, 9.546, 22.358], [0.173, 1.661, 22.346], [0.206, 5.585, 22.294], [3.033, 9.542, 22.452], [3.041, 1.629, 22.363], [3.036, 5.58, 22.352], [5.732, 9.552, 22.477], [5.724, 1.691, 22.508], [5.736, 5.592, 22.386]]}}], "notes_on_the_results": {"notes": ["in its cell the two crystals have mixed, so the interface isn't abrupt: the barrier there is that of the mixed layer found, and not of the contact's own crystal and face, and the interface energy includes the heat of that reaction, as far as this thin cell and short search let it go", "the search could add or remove atoms at the chemical potentials given, as if from a reservoir, and the interface energy includes what that gained; had the two crystals been their only source, with pure elements left over, the same cells would give 0.44 J/m², or less if those elements reacted in turn"]}, "run_times": ["structure search with the learned potential PET-MAD, 2 runs (198 to 214 atoms): 971 to 2,100 s each on 16 vCPUs (AMD EPYC, Intel Xeon).", "r²SCAN relaxation in our DFT code (198 atoms): 376 s on 60 vCPUs (AMD EPYC).", "r²SCAN single point in our DFT code (198 atoms): 364 s on 60 vCPUs (AMD EPYC)."]}